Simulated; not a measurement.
{"kind": "a ferroelectric domain wall in a random alloy", "material": "Zn₀.₆₆₇Mg₀.₃₃₃O", "phase": "wurtzite (P6₃mc), whose non-polar parent has flat hexagonal layers. That phase is assumed, and needn't be the stable one, nor switch in practice", "condition": "on its own relaxed lattice", "wall": "180° wall on (10-10), the zigzag inversion boundary IDB*", "method": "Plane-wave PAW DFT at 0 K, with no applied field and no zero-point energy, in the DFT code, whose builds are named with the runs below. The main method is r²SCAN+rVV10, on whose forces the structures were relaxed. The periodic cell has 216 sites and two walls, and is 25 Å long. It holds one random arrangement (number 2), with the guests spread evenly over the planes, and its lattice is the single domain's, relaxed in the host's shape. The wall's energy is the mean of four walls, from two cells in which the domains have changed places, so that the alloy's local preference for either domain cancels. One wall was then put at four places, 2.8 Å apart, which climbing elastic bands join, with the wall held flat, so that all the rows of atoms in one plane reverse together. A wall that moves row by row meets lower barriers. The learned potential PET-MAD proposed starts and steps. It relaxed 6 shaken copies of each single domain, 11 of each place of the wall and several starting paths for each band, and DFT tried the lowest. A copy of a single domain in which a row had reversed wasn't counted, though in a rich alloy one can be lower. The values in r²SCAN, PBEsol, LDA and HSE06 are single points on the main method's structures, stretched as each one's lattice of the pure host is, which tend to agree better than separate relaxations would. In a rich alloy the pure host's stretch leaves the other methods under stress. The DFT code's energies are on a shifted 2×2×1 k-mesh, at a cutoff of 540 eV (510 in HSE06). Its search for lower electronic states was on for each of those points, which were closed shells, without spin.", "numerical_checks": "One arrangement in a small cell is only a sample. Along one series of AlScN the wall's energy strayed from a smooth trend by up to about 20%. Barriers hold only for the cell that is named, since in AlN eight lone defects' effects on one changed by 100% of their mean size, on average, in a cell of twice the area.", "series": ["The 180° wall on (10-10), the zigzag inversion boundary IDB*, in ZnO alloyed with Mg, in arrangement 2, changing the share of its Zn that is replaced", "The 180° wall on (10-10), the zigzag inversion boundary IDB*, in ZnO with about 33% of its Zn replaced, in arrangement 2, changing the guests"], "lab_check": "No measured barrier or binding energy was found, nor any directly measured wall energy, so those are unchecked. The main method met five of six marks on walls' structure and gap, which were set beforehand. At GaN's (10-10) wall one domain's Ga layers lie 7.5 pm along c from the other's N layers, against a measured 8 ± 1 (7% less), and the wall expands by 4.7 pm, against 0 ± 4, which is the miss (1.7% of the planes' spacing; Labat et al., doi:10.1021/acsnano.5b03857). That plane is lower than (11-20), as is seen. The gap there is unchanged within 0.4%, where luminescence suggests a fall of 0.55% (arXiv:1607.04036). That met its mark only barely, so small changes of a gap shouldn't be trusted. In GaN with 31% Sc, the steps between facing columns are 2% larger for the metals, and 15% smaller for N, than those imaged in a film that its authors modelled at that share (arXiv:2312.08645).", "wall_energy_mJ_per_m2": {"r²SCAN+rVV10": 170, "r²SCAN": 156, "PBEsol": 151, "LDA": 172, "HSE06": 137}, "mean_barrier_of_the_three_steps_in_both_directions_mJ_per_m2": {"r²SCAN+rVV10": 225, "r²SCAN": 222, "PBEsol": 212, "LDA": 237, "HSE06": 222}, "agreement": "The methods agree on the sign of the wall's energy, and span 20% of the largest value. The methods agree on the sign of the mean barrier to one step of the wall, and span 11% of the largest value.", "frame": "The wall lies in the xy plane, with the domain A above it and B below, and a step moves it upwards, so that B grows. From the non-polar parent, A's cations are shifted against its anions towards +x, and B's towards −x, and at a 90° wall both towards +z as well. A row is a line of atoms along x.", "steps": [{"band": 1, "cations_in_the_rows_that_reverse": {"Mg": 4, "Zn": 8}, "barrier_upwards_and_downwards_eV": {"r²SCAN+rVV10": [1.401, 1.415], "r²SCAN": [1.388, 1.401], "PBEsol": [1.322, 1.338], "LDA": [1.432, 1.45], "HSE06": [1.4, 1.412]}}, {"band": 2, "cations_in_the_rows_that_reverse": {"Zn": 8, "Mg": 4}, "barrier_upwards_and_downwards_eV": {"r²SCAN+rVV10": [1.431, 1.38], "r²SCAN": [1.418, 1.366], "PBEsol": [1.356, 1.31], "LDA": [1.473, 1.435], "HSE06": [1.421, 1.375]}}, {"band": 3, "cations_in_the_rows_that_reverse": {"Mg": 4, "Zn": 8}, "barrier_upwards_and_downwards_eV": {"r²SCAN+rVV10": [1.382, 1.434], "r²SCAN": [1.372, 1.425], "PBEsol": [1.317, 1.364], "LDA": [1.439, 1.477], "HSE06": [1.388, 1.435]}}], "in_r²SCAN+rVV10": {"lattice_Å": {"a": 3.238, "c": 5.159}, "shift_between_the_domains_as_a_share_of_the_pure_host's": 0.965, "wall's_area_in_the_cell_Å2": 100.2, "pure_host's_wall_energy_mJ_per_m2": 185, "bonds_and_charges": {"about": "An ion's neighbours are the counter-ions within 1.27 times the mean of its three shortest bonds.", "in_a_single_domain": {"Zn": {"ions_by_number_of_neighbours": {"4": 72}, "shortest_mean_longest_bond_Å": [1.958, 1.971, 1.989], "least_and_most_Bader_charge": [1.27, 1.29]}, "O": {"least_and_most_Bader_charge": [-1.71, -1.29]}, "Mg": {"ions_by_number_of_neighbours": {"4": 36}, "shortest_mean_longest_bond_Å": [1.948, 1.96, 1.975], "least_and_most_Bader_charge": [1.73, 1.74]}}, "within_2.9_Å_of_the_walls": {"Zn": {"ions_by_number_of_neighbours": {"4": 32}, "shortest_mean_longest_bond_Å": [1.937, 1.97, 2.051], "least_and_most_Bader_charge": [1.26, 1.29]}, "O": {"least_and_most_Bader_charge": [-1.61, -1.31]}, "Mg": {"ions_by_number_of_neighbours": {"4": 16}, "shortest_mean_longest_bond_Å": [1.938, 1.959, 2.009], "least_and_most_Bader_charge": [1.73, 1.74]}}}}, "gap_on_the_k-mesh,_which_misses_Γ,_in_a_single_domain_and_with_the_walls_eV": {"r²SCAN+rVV10": [2.7, 2.7], "HSE06": [3.92, 3.92]}, "structure_in_r²SCAN+rVV10": {"about": "The atoms within 2.9 Å of the plane where the domains were joined, in Å.", "cell": [[10.318, 0.0, 0.0], [0.0, 9.715, 0.0], [0.001, 1.604, 25.359]], "atoms": ["Mg -0.250 6.460 -1.893", "O 2.907 6.480 -1.899", "Zn -0.269 -0.024 -1.895", "O 2.914 -0.004 -1.901", "Zn -0.263 3.251 -1.881", "O 2.929 3.220 -1.908", "Zn 4.884 6.463 -1.897", "O 8.105 6.478 -1.892", "Zn 4.891 0.003 -1.875", "O 8.073 -0.013 -1.888", "Zn 4.910 3.229 -1.894", "O 8.077 3.240 -1.906", "Mg 2.348 8.099 -0.963", "O 0.345 8.075 -0.982", "Zn 2.340 1.615 -0.979", "O 0.289 1.611 -0.974", "Zn 2.376 4.837 -0.983", "O 0.343 4.858 -0.968", "Mg 7.477 8.085 -0.986", "O 5.478 8.085 -0.968", "Mg 7.534 1.621 -0.975", "O 5.532 1.615 -0.978", "Zn 7.504 4.857 -0.989", "O 5.466 4.852 -0.971", "Zn 0.394 8.089 0.986", "O 2.423 8.090 0.985", "Zn 0.353 1.620 0.986", "O 2.387 1.607 0.978", "Zn 0.410 4.842 0.989", "O 2.450 4.859 0.981", "Zn 5.544 8.087 1.009", "O 7.574 8.076 0.970", "Zn 5.552 1.599 0.993", "O 7.588 1.608 0.981", "Mg 5.533 4.845 0.984", "O 7.527 4.868 0.985", "Mg 2.982 9.711 1.888", "O -0.177 9.703 1.918", "Zn 2.990 3.217 1.894", "O -0.195 3.242 1.914", "Mg 2.988 6.483 1.910", "O -0.191 6.463 1.909", "Zn 8.152 9.693 1.895", "O 4.947 9.707 1.911", "Zn 8.138 3.248 1.882", "O 4.971 3.221 1.903", "Mg 8.159 6.468 1.896", "O 4.955 6.461 1.913"]}, "run_times": ["r²SCAN+rVV10 relaxation of the unit cell, with starts or steps proposed by the learned potential PET-MAD, and its Berry phases (4 atoms): 22 s on 8 vCPUs (AMD EPYC).", "r²SCAN+rVV10 relaxations and elastic bands of a clean wall in the DFT code, with starts or steps proposed by the learned potential PET-MAD (36 atoms): 310 s on 8 vCPUs (AMD EPYC).", "r²SCAN+rVV10 single points, with a search for lower electronic states (36 atoms): 49 s on 8 vCPUs (AMD EPYC).", "r²SCAN+rVV10 relaxations of the alloy's two single domains, in the DFT code, with starts or steps proposed by the learned potential PET-MAD (216 atoms): 349 s on 16 vCPUs (AMD EPYC).", "r²SCAN+rVV10 relaxations of the alloy with the wall at one place, in the DFT code, with starts or steps proposed by the learned potential PET-MAD, 5 runs (216 atoms): 266 to 331 s each on 16 vCPUs (AMD EPYC).", "r²SCAN+rVV10 elastic bands of one step of the wall, in the DFT code, with starts or steps proposed by the learned potential PET-MAD, 3 runs (216 atoms): 1,378 to 4,409 s each on 16 vCPUs (AMD EPYC, Intel Xeon).", "r²SCAN+rVV10 elastic band in the DFT code, repeated with more images, with starts or steps proposed by the learned potential PET-MAD (216 atoms): 1,329 s on 16 vCPUs (AMD EPYC).", "r²SCAN+rVV10 single points, with a search for lower electronic states (216 atoms): 1,007 s on 16 vCPUs (AMD EPYC).", "r²SCAN relaxation of the unit cell, with starts or steps proposed by the learned potential PET-MAD, and its Berry phases (4 atoms): 23 s on 8 vCPUs (AMD EPYC).", "r²SCAN single points, with a search for lower electronic states (216 atoms): 696 s on 16 vCPUs (AMD EPYC).", "PBEsol relaxation of the unit cell, with starts or steps proposed by the learned potential PET-MAD, and its Berry phases (4 atoms): 19 s on 8 vCPUs (AMD EPYC).", "PBEsol single points, with a search for lower electronic states (216 atoms): 691 s on 16 vCPUs (AMD EPYC).", "LDA relaxation of the unit cell, with starts or steps proposed by the learned potential PET-MAD, and its Berry phases (4 atoms): 22 s on 8 vCPUs (AMD EPYC).", "LDA single points, with a search for lower electronic states (216 atoms): 426 s on 16 vCPUs (Intel Xeon).", "HSE06 relaxation of the unit cell, with starts or steps proposed by the learned potential PET-MAD (4 atoms): 25 s on 8 vCPUs (AMD EPYC).", "HSE06 single points, with a search for lower electronic states (216 atoms): 211 s on one H200."]}